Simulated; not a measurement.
{"formula": "FeCoGa2", "space_group": "I4/mmm", "property": "magnetocrystalline anisotropy and orbital moments", "method": {"name": "r²SCAN with spin–orbit coupling, in the projected form, by second variation, summed by tetrahedra", "program": "dft", "known_error": "On 20 ferromagnetic metals in our tests, given their measured structures and orders, it had the measured easy direction for 16 and the anisotropy constant within a factor of two for 10, but another order can reverse its sign. r²SCAN has no unique form for spins that can tilt. On 60 random magnets with small cells, in the DFT code but with smearing, older PAW data and coarser k-meshes, the spin–orbit part in its multicollinear form, which we trust less, differed from the projected form's by a median of 21%, and had the other sign for 6. In the projected form, second variation came within 10% of self-consistent runs for 56 of the 58 of those that had both."}, "notes": ["In the calculated order, spins are opposed in all of the Co–Fe pairs at 2.76 Å and in none at 3.19 Å. The real crystal's pattern can be another.", "The remaining notes are on the crystal's structure and ground state.", "r²SCAN puts the magnetic metals Cr, Fe and Co too low in energy beside many of their compounds, so one that has been made can seem unstable, most of all where that element is among its competing phases.", "r²SCAN can give a metal moments that are too large, or that the real one lacks, and can choose the wrong order."], "caution": "The crystal's structure or ground state is in some doubt; see the notes after the results.", "values": {"anisotropy_constant_MJ_per_m3": -0.063, "anisotropy_energy_meV_per_magnetic_atom": -0.0095, "easy_plane_at_right_angles_to": "c", "direction_is_clear_of_the_k_point_error": true, "orbital_moments_μB": {"spins along c": {"Fe": 0.041, "Co": 0.038}, "spins along a": {"Fe": 0.05, "Co": 0.046}}}, "structure": {"cell": {"a": 3.906, "c": 6.382}, "sites": [["Fe", "2a", 0, 0, 0], ["Co", "2b", 0, 0, 0.5], ["Ga", "4d", 0, 0.5, 0.25]], "relaxed_in": "r²SCAN", "starting_structure": "a calculated one from the Alexandria database"}, "ground_state": {"method": "r²SCAN", "program": "dft", "energy_above_hull_meV_per_atom": 103, "magnetic_order": "antiferromagnetic"}, "notes_on_the_results": {"notes": ["Spin–orbit coupling is added to the collinear state by second variation. In r²SCAN the spin moments within atomic spheres are Fe ±2.25, Co ±0.82 μB. The magnetic atoms are taken to be those of Fe and Co.", "The spins lie in the plane at right angles to c. Along c they cost 0.0095 meV per magnetic atom more, so K = −0.063 MJ/m³, to within about 0.028 from the k-points and how they are summed.", "In meV per magnetic atom, the energy along a less that along c is made of −0.0193 from spin–orbit coupling in second variation with smearing, +0.0037 from removing the smearing and +0.0060 from the dipolar fields between the atoms (without a sample's shape). Half the change in each element's spin–orbit energy is Fe +0.0122, Co −0.0036, Ga −0.0252. That splits what two elements cause together equally between them, and would add up to the first part if second order were exact.", "Orbital moments are means over a site's atoms, projected on orthogonalised (Löwdin) atomic orbitals, in second variation, and positive where parallel to the atom's spin.", "The dipolar part is summed over the spin density of the run without spin–orbit coupling. It leaves out each atom's field on itself, taking an atom to be all the points that lie nearest to it. With touching spheres as the atoms, it would be +0.0044 meV per magnetic atom, in place of +0.0060.", "In its projected form, r²SCAN sees the spin density only along the direction that is being tested, so a tilt of the spins away from that direction has no exchange field.", "The finest k-mesh has 3,456 points. The directions' energies are summed on it by tetrahedra, which have no smearing but converge more slowly with the k-mesh. The density, the spin and orbital moments and the elements' shares have a Gaussian smearing of 0.1 eV. The PAW data and the cutoff, of 561 eV, are the defaults of the DFT code.", "The anisotropy is for 0 K, and includes the dipolar energy. We haven't tested the orbital moments against measurements. The anisotropy belongs to the distorted crystal, and can be quite different in space group Fm-3m, with which the relaxation began.", "The remaining notes are on the crystal's structure and ground state.", "The crystal's relaxation began in space group Fm-3m with 4 atoms in the primitive cell, and didn't keep that symmetry.", "Another structure of this formula, one from the Materials Project in space group P4/mmm, lies 11 meV per atom below the crystal.", "Against the structure on which the magnetic orders were first compared, the lowest one's relaxation strains the crystal by up to 10.0%."]}, "run_times": {"this_property": ["r²SCAN single point (8 atoms, 432 k-points, spin-polarised): 18 s on 4 vCPUs (Intel Xeon).", "NumPy and SciPy, dipolar sum over the spin density: 3 s on 4 vCPUs (Intel Xeon).", "r²SCAN single point with force-theorem magnetic anisotropy, continued from the converged state (8 atoms, 432 k-points, 3,456-point k-mesh for the non-self-consistent bands, spin-polarised): 2.4 min on 4 vCPUs (Intel Xeon).", "Together these used 11 vCPU-minutes."]}}